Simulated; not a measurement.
{"formula": "Rb7NaBe2O6", "space_group": "P-1", "property": "relaxed structure and formation energy", "method": {"name": "r²SCAN", "program": "dft", "known_error": "On oxides and halides in our tests, it missed measured formation enthalpies by 0.07 eV per atom and volumes by 1% on average. Its competing phases and elements may have used any of our builds. Put on one zero, their energies agreed within 0.13 meV per atom in nine of ten, but about one magnetic run in fifty ended in another state."}, "notes": ["A learned potential took the relaxation's first steps, and DFT finished it. No distortion of lower symmetry was looked for, except any that an order of spins or orbitals brings, so the crystal may be unstable against one.", "The hull is built from a list of measured and predicted phases of these elements, in the same method. Most of those were relaxed by a learned potential and then loosely by DFT, which in a few left the potential's cell as it was.", "A label such as Rb1 counts that element's sites, in the structure's order.", "The formation energy is relative to bcc Rb, bcc Na, hcp Be and O₂ molecules.", "Our list of phases has no other structure of this formula, so none was compared.", "The gap in r²SCAN is typically 20 to 30% too narrow, by our tests."], "structure": {"cell": {"a": 7.004, "b": 9.05, "c": 10.726, "alpha": 105.42, "beta": 93.79, "gamma": 108.45}, "sites": [["Rb", "2i", 0.0345, 0.3938, 0.331], ["Rb", "2i", 0.0271, 0.0172, 0.318], ["Rb", "2i", 0.0744, 0.8383, 0.0119], ["Rb", "2i", 0.3204, 0.5668, 0.1005], ["Rb", "2i", 0.4582, 0.9804, 0.8165], ["Rb", "2i", 0.4393, 0.1589, 0.5827], ["Rb", "2i", 0.451, 0.6193, 0.6378], ["Na", "2i", 0.1823, 0.381, 0.7903], ["Be", "2i", 0.0911, 0.7535, 0.4354], ["Be", "2i", 0.3956, 0.2482, 0.0588], ["O", "2i", 0.162, 0.7426, 0.2971], ["O", "2i", 0.1456, 0.3095, 0.5603], ["O", "2i", 0.2493, 0.8197, 0.5658], ["O", "2i", 0.2483, 0.1887, 0.1545], ["O", "2i", 0.304, 0.2388, 0.9162], ["O", "2i", 0.3647, 0.6805, 0.8908]], "relaxed_in": "r²SCAN", "before_relaxation": {"source": "a guess, made by putting other elements into another crystal's structure, and relaxing or resizing it with learned potentials", "space_group": "P-1", "cell": {"a": 6.915, "b": 9.117, "c": 10.758, "alpha": 105.48, "beta": 93.69, "gamma": 107.71}, "sites": [["Rb", "2i", 0.0383, 0.3897, 0.3253], ["Rb", "2i", 0.0407, 0.0194, 0.3235], ["Rb", "2i", 0.0708, 0.8378, 0.0149], ["Rb", "2i", 0.313, 0.5666, 0.0967], ["Rb", "2i", 0.4424, 0.9761, 0.8198], ["Rb", "2i", 0.4482, 0.1611, 0.5885], ["Rb", "2i", 0.4479, 0.6249, 0.6333], ["Na", "2i", 0.1902, 0.3849, 0.7883], ["Be", "2i", 0.0804, 0.7492, 0.437], ["Be", "2i", 0.4018, 0.2502, 0.0619], ["O", "2i", 0.1514, 0.731, 0.2986], ["O", "2i", 0.1579, 0.3134, 0.5573], ["O", "2i", 0.2406, 0.8247, 0.5668], ["O", "2i", 0.2528, 0.1838, 0.1541], ["O", "2i", 0.3113, 0.2468, 0.9211], ["O", "2i", 0.3572, 0.6802, 0.8874]]}}, "values": {"formation_energy_eV_per_atom": -1.664, "energy_above_hull_meV_per_atom": 4, "cohesive_energy_eV_per_atom": 3.6, "band_gap_eV": 2.6, "gap_is_direct": false, "least_direct_gap_eV": 2.62, "density_g_per_cm3": 3.98, "volume_Å3_per_atom": 19.17, "magnetic_order": "none", "dimensions_of_bonding": 3, "is_polar": false, "nearest_neighbours_Å": {"Be–O": 1.57, "Na–O": 2.32, "Rb–O": 2.69}, "neighbours": {"Rb1": "6 O at 2.81 to 3.32 Å and 2 Be at 3.03 and 3.19 Å [1 more O at 3.76 Å]", "Rb2": "5 O at 2.86 to 3.13 Å and 1 Be at 3.11 Å [1 more O at 3.45 Å]", "Rb3": "5 O (4 at 2.69 to 3.01 and 1 at 3.46 Å), 1 Be at 3.12 Å and 3 Rb (1 at 3.32, 1 at 3.34 and 1 at 3.47 Å) [1 more O at 3.91 Å]", "Rb4": "4 O (2 at 2.71, 1 at 2.80 and 1 at 3.06 Å) and 2 Be at 3.02 and 3.09 Å [RbO₄, with angles of 62 to 149°; 1 more O at 3.51 Å]", "Rb5": "6 O (4 at 2.75 to 2.97 and 2 at 3.56 to 3.57 Å), 2 Be at 3.12 and 3.21 Å and 3 Rb (1 at 3.30, 1 at 3.32 and 1 at 3.34 Å) [1 more O at 4.21 Å]", "Rb6": "4 O at 2.76 to 2.88 Å [RbO₄, with angles of 60 to 136°; 1 more O at 3.70 Å]", "Rb7": "5 O (4 at 2.72 to 2.85 and 1 at 3.64 Å), 1 Be at 3.14 Å, 1 Na at 3.25 Å and 5 Rb at 3.30 to 3.64 Å", "Na": "4 O at 2.32 to 2.49 Å [NaO₄, with angles of 71 to 125°]", "Be1 and Be2": "3 O at 1.57 to 1.59 Å [BeO₃ trigonal plane]", "O1": "1 Be at 1.58 Å, 1 Na at 2.32 Å and 6 Rb at 2.76 to 3.56 Å", "O2": "1 Be at 1.58 Å, 1 Na at 2.35 Å and 7 Rb at 2.80 to 3.64 Å", "O3 and O4": "1 Be at 1.57 to 1.58 Å and 6 Rb at 2.69 to 3.09 Å", "O5 and O6": "1 Be at 1.59 Å, 1 Na at 2.38 to 2.49 Å and 5 Rb at 2.71 to 3.32 Å"}, "shortest_distances_of_other_pairs_Å": {"Na–Be": 2.71, "Rb–Na": 3.23}, "lowest_mixture_of_other_formulas": [{"formula": "Rb4BeO3", "space_group": "P-1", "share_of_atoms": 0.833, "formation_energy_eV_per_atom": -1.643, "structure_is_by_analogy": true}, {"formula": "Rb2Na4Be2O5", "space_group": "P4_2/mnm", "share_of_atoms": 0.135, "formation_energy_eV_per_atom": -1.894, "structure_is_by_analogy": true}, {"formula": "Na2O", "space_group": "Fm-3m", "share_of_atoms": 0.031, "formation_energy_eV_per_atom": -1.356, "structure_is_from": "the Materials Project"}], "energy_above_that_mixture_meV_per_atom": 4}, "notes_on_the_results": {"notes": ["Through its 4 O, Na shares an edge with 1 Be, and corners with 2 Be. Through its 3 O, Be1 shares an edge with 1 Na. Through its 3 O, Be2 shares corners with 2 Na. That count leaves out Rb.", "The relaxed crystal is itself among the listed phases, one built by analogy with a form of Rb₇NaZn₂O₆.", "No moments survive from a start with parallel spins.", "The band gap is indirect, from a point near k = (0.12, 0.25, 0.33) to Γ. The least direct gap lies at Γ. Here k is in the reciprocal axes of the conventional cell."]}, "run_times": {"relaxation_and_ground_state": ["The learned potential PET-MAD, first guess at the structure, which DFT may not use (32 atoms): 11 s on 4 vCPUs (AMD EPYC).", "r²SCAN single point, 2 runs (32 atoms): 21 s (16 k-points, spin-polarised) and 27 s (72 k-points) on 16 vCPUs (Intel Xeon).", "r²SCAN relaxation (32 atoms, 16 k-points, 6 steps): 18 s on 16 vCPUs (Intel Xeon).", "r²SCAN single point with band energies, 2 runs (32 atoms, 16 k-points): 20 s (bands at 22 k-points) and 41 s (bands at 93 k-points) on 16 vCPUs (Intel Xeon).", "Together these used 35 vCPU-minutes."]}}